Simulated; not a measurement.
{"formula": "MoSeS", "space_group": "P-6m2", "property": "effective masses", "method": {"name": "r²SCAN+rVV10 without spin–orbit coupling or phonons, as the bare bands' conductivity masses, averaged over each edge's carriers at 300 K", "program": "The DFT code and BoltzTraP2 26.3.1", "known_error": "In our tests against HSE06 with spin–orbit coupling, r²SCAN's mean masses were 8% off for the electrons of 12 semiconductors and 13% off for the holes of nine, which were mostly too light."}, "notes": ["A carrier's mass is the harmonic mean over directions.", "The distance to the next band is the least at one k-point, among the states within 0.1 eV of the edge.", "Values are capped at 50 mₑ. A heavier mass is only rough, and the interpolation's noise can make it far too light."], "caution": "The crystal's structure or ground state is in some doubt; see the notes after the results.", "structure": {"cell": {"a": 3.237, "c": 12.766}, "sites": [["Mo", "1a", 0, 0, 0], ["Mo", "1d", "1/3", "2/3", 0.5], ["Se", "2g", 0, 0, 0.3683], ["S", "2h", "1/3", "2/3", 0.1204]], "relaxed_in": "r²SCAN+rVV10", "starting_structure": "a calculated one from the Alexandria database"}, "values": {"electron_mass_mₑ": 0.64, "electron_masses_by_direction_mₑ": {"in the ab plane": 0.43, "along c": "over 50"}, "electron_density_of_states_mass_mₑ": 2.0, "effective_density_of_conduction_states_at_300_K_per_cm3": 6.9e+19, "conduction_bottom_at": "K", "distance_to_the_next_conduction_band_eV": 0.9, "hole_mass_mₑ": 0.84, "hole_masses_by_direction_mₑ": {"in the ab plane": 0.76, "along c": 1.0}, "hole_density_of_states_mass_mₑ": 0.84, "effective_density_of_valence_states_at_300_K_per_cm3": 1.9e+19, "valence_top_at": "Γ", "distance_to_the_next_valence_band_eV": 0.38}, "ground_state": {"method": "r²SCAN+rVV10", "program": "dft", "energy_above_hull_meV_per_atom": 13, "magnetic_order": "none"}, "notes_on_the_results": {"notes": ["Electrons, whose edge lies at K: 0.43 mₑ in the ab plane and 40000 along c, with a harmonic mean of 0.64. Their density-of-states mass, with all bands and valleys, is 1.96 mₑ. At the edge's own wavevector, the next band lies 0.95 eV higher. Among the states within 0.1 eV of the edge, that vertical distance falls to about 0.90 eV.", "The remaining notes are on the crystal's structure and ground state.", "At its size, the gap in r²SCAN+rVV10 is typically 20 to 40% too narrow, by our tests, and can be under half the real one."]}, "run_times": {"this_property": ["r²SCAN+rVV10 single point with band energies, 5 runs (6 atoms, 300 k-points): from 6 s (bands at 1 k-point) to 13 s (bands at 111 k-points) on 4 vCPUs (AMD EPYC), summing to 48 s.", "r²SCAN+rVV10 single point with band energies, 2 runs (6 atoms, 300 k-points, bands at 320 k-points): 8 to 9 s each on 16 vCPUs (AMD EPYC).", "BoltzTraP2, band interpolation and Boltzmann transport (6 atoms, 3 bands, 265 irreducible k-points): 37 s on 4 vCPUs (AMD EPYC).", "Together these used 10 vCPU-minutes."]}}